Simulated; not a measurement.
{"formula": "EuMgGa3", "space_group": "I-4m2", "property": "orbital make-up of the electronic states", "method": {"name": "r²SCAN, with Löwdin's projections of the states", "program": "our DFT code", "known_error": "In our tests on 61 crystals, our DFT code and VASP agreed within 0.05 eV on a centre and 1 point on a share nine times in ten, but another choice of orbitals often changes a share by 10 to 60% of itself, and typically moves a centre by 0.1 eV, or by 0.3 for an early metal's d and 0.7 for a metal's p."}, "notes": ["Our DFT code projects the states on free atoms' orbitals, made orthogonal by Löwdin's method, and our own script averages over energy, so counts and shares are approximate.", "A shell's centre is the mean energy of the middle 80% of its filled states, over all its element's atoms, and its marks are the means around their 10% and 90% points. Its count includes its share of the bonds, so a formally empty shell has one too.", "Energies are from the Fermi level, and states are counted down to −12 eV, or −17 for Eu 5d, Ga 4s and Ga 4p. A shell may have gaps between its marks, so its centre is a mean and needn't be a level. Weight in a distant band can pull a mark far out, and the centre too.", "Densities of states are of both spins, and are converged to about 5%, except beside narrow peaks and in dips. Those at the Fermi level are averaged over about 0.1 eV, so beside a steep edge they take in its tail.", "The rest of the states lies in shells that aren't named, such as most elements' outer s, or in no orbital, as between the atoms. Most metals' empty p shells aren't projected on, so their neighbours' counts and shares take in part of that weight.", "The d shell of Eu is wide enough to take in part of the neighbours' states, so its weight in the filled states and at the Fermi level can be too high.", "These states are calculated without spin–orbit coupling, which would split Eu 4f.", "The remaining notes are on the crystal's structure and ground state.", "r²SCAN puts Eu's filled 4f levels too high, which narrows the gap of a compound of divalent Eu or closes it, and its volume can be 5% too small.", "r²SCAN can choose the wrong magnetic order in a metal."], "caution": "The crystal's structure or ground state is in some doubt; see the notes after the results.", "values": {"filled_shells": {"Eu 5d": {"electrons_per_atom": 1.7, "centre_eV": -2.86, "lower_mark_eV": -7.8, "upper_mark_eV": -0.4}, "Eu 4f": {"electrons_per_atom": 6.8, "centre_eV": -0.38, "lower_mark_eV": -0.5, "upper_mark_eV": -0.3}, "Ga 4s": {"electrons_per_atom": 1.1, "centre_eV": -6.77, "lower_mark_eV": -9.2, "upper_mark_eV": -2.9}, "Ga 4p": {"electrons_per_atom": 2.4, "centre_eV": -2.87, "lower_mark_eV": -7.1, "upper_mark_eV": -0.8}}, "states_at_the_fermi_level_per_eV_per_atom": 0.32, "mean_states_per_eV_per_atom_in_ranges_from_the_fermi_level": {"−1.5 to 0 eV": 1.29, "−0.3 to 0 eV": 0.94, "0 to 0.3 eV": 0.26, "0 to 1.5 eV": 0.34}, "shares_at_the_fermi_level_percent": {"Ga 4p": 41, "Eu 4f": 28, "Eu 5d": 22, "Ga 4s": 4, "the rest": 5}, "states_at_the_fermi_level_per_eV_per_atom_of_its_element": {"Eu 5d": 0.36, "Eu 4f": 0.45, "Ga 4s": 0.023, "Ga 4p": 0.22}}, "structure": {"cell": {"a": 4.306, "c": 11.328}, "sites": [["Eu", "2a", 0, 0, 0], ["Mg", "2c", 0, 0.5, 0.25], ["Ga", "2d", 0, 0.5, 0.75], ["Ga", "4e", 0, 0, 0.3905]], "relaxed_in": "r²SCAN", "starting_structure": "a calculated one from the Materials Project"}, "ground_state": {"method": "r²SCAN", "program": "our DFT code", "energy_above_hull_meV_per_atom": 0, "magnetic_order": "ferromagnetic", "kind_of_order_is_decided_in_this_method": false}, "notes_on_the_results": {"notes": ["Within 1.5 eV of the Fermi level the density of states, per eV and atom and averaged over about 0.1 eV, is highest (5.59) at −0.40 eV. It stays above half of that from −0.47 to −0.28 eV. Within 1.5 eV of the Fermi level it is lowest (0.23) at +0.25 eV.", "The remaining notes are on the crystal's structure and ground state.", "The magnetic order is undecided, since the lowest states are too close to rank with confidence."]}, "run_times": {"this_property": ["Our DFT code, r²SCAN single point with density of states (5 atoms, 9×9×9 k-mesh, 16×16×16 k-mesh for the density of states, spin-polarised): 44 s on 16 vCPUs (Intel Xeon)."]}}